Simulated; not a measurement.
{"formula": "Sr2Ta2O7", "space_group": "Cmc2_1", "property": "surface energy and band edges", "of": {"face": "(1 0 0)", "termination": "Sr2Ta2O7, with Sr2Ta2O7 at 1.98 Å beneath it as cut"}, "method": {"name": "r²SCAN on a slab", "program": "dft"}, "notes": ["The cut breaks 15.4 Sr–O (2.48 to 2.90 Å) and 5.1 Ta–O (1.99 to 2.00 Å) bonds per nm², for the two new faces together.", "The slab is bare and stoichiometric. A learned potential (PET-OMat) chose its cut and starting positions, from which r²SCAN relaxed it, with its middle held.", "The values leave out spin–orbit coupling.", "The remaining notes are on the crystal's structure and ground state.", "In a wide-gap oxide of Ti, V, Nb, Ta, Mo or W, the gap in r²SCAN is typically 0 to 15% below the measured edge of absorption, by our tests."], "caution": "Some of these results are doubtful; see the notes after them.", "structure": {"cell": {"a": 3.959, "b": 27.291, "c": 5.7}, "sites": [["Sr", "4a", 0, 0.0533, 0], ["Sr", "4a", 0, 0.2133, 0.4835], ["Ta", "4a", 0, 0.3402, 0.4918], ["Ta", "4a", 0, 0.4449, 0.9975], ["O", "4a", 0, 0.0471, 0.501], ["O", "4a", 0, 0.1494, 0.9979], ["O", "4a", 0, 0.292, 0.7231], ["O", "4a", 0, 0.2954, 0.2468], ["O", "4a", 0, 0.3985, 0.7515], ["O", "4a", 0, 0.403, 0.267], ["O", "4a", 0, 0.4978, 0.7411]], "relaxed_in": "r²SCAN", "starting_structure": "a calculated one from the Materials Project", "slab": {"atoms": 198, "thickness_A": 17.8, "surface_cell": {"a": 5.7, "b": 27.29, "gamma": 90.0}}}, "values": {"surface_energy_J_per_m2": null, "ionisation_energy_eV": null, "electron_affinity_eV": null}, "ground_state": {"method": "r²SCAN", "program": "dft", "energy_above_hull_meV_per_atom": 0, "magnetic_order": "none"}, "notes_on_the_results": {"notes": ["More than 3.5 Å below the face, neighbouring atoms move 0.9 Å against each other as the slab relaxes, so it may no longer be a piece of this crystal. So its figures are unreliable, and none is given as a value."], "on_the_method": {"known_error": "None applies, since it gives no value."}}, "run_times": {"this_property": ["The learned potential PET-OMat, first guess at the structure, which DFT may not use (22 atoms): 13 s on 4 vCPUs (AMD EPYC).", "The learned potential PET-OMat, screening and relaxations of candidate slabs, 4 runs: from 8 s (at most 128 atoms) to 5.2 min (at most 128 atoms, 12 faces) on 16 vCPUs (Intel Xeon), summing to 11 min.", "r²SCAN relaxation in a fixed cell, 4 runs (cell with vacuum): from 48 s (22 atoms, 15 k-points, 8 steps) to 60 min (198 atoms, 3 k-points, 13 steps) on 16 vCPUs, summing to 79 min.", "r²SCAN single point, 3 runs (22 atoms): from 15 s (12 k-points, cell with vacuum) to 25 s (24 k-points, cell with vacuum) on 4 vCPUs (AMD EPYC), summing to 58 s.", "r²SCAN single point, 4 runs: from 7 s (22 atoms, 52 k-points) to 13 min (198 atoms, 4 k-points, cell with vacuum) on 16 vCPUs, summing to 17 min.", "r²SCAN single point with band energies, 2 runs (cell with vacuum): 3.2 min (44 atoms, 24 k-points, bands at 33 k-points) and 73 min (198 atoms, 4 k-points, bands at 13 k-points) on 16 vCPUs (Intel Xeon).", "r²SCAN single point with band energies (22 atoms, 36 k-points, bands at 1 k-point): 15 s on 4 vCPUs (AMD EPYC).", "HSE06 single point with band energies (22 atoms, 36 k-points, bands at 4 k-points): 99 s on 16 vCPUs (AMD EPYC).", "HSE06 single point (22 atoms, 12 k-points, cell with vacuum): 68 s on 16 vCPUs (AMD EPYC).", "Together these used 50 vCPU-hours.", "These runs were for 2 cuts of its faces together."]}}